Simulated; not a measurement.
{"property": "migration barrier of a dopant or an impurity", "host": "AlAs", "host_structure": "zinc-blende", "guest": "C", "defect": "interstitial C", "charge": -2, "unpaired_electrons": 0, "choice_of_charge": "A rough first look in r²SCAN tried the charges +4, +2, 0 and −2, and set aside +4, for which it had no lowest form that held its carriers. This one was taken as the lowest of the rest over part of the gap. It needn't be the stable one at a given Fermi level.", "definition": "The highest point of the lowest path that was found on which the guest can travel without end in at least one direction, counted from the defect's lowest form (a form is a relaxed local minimum), at a fixed charge and spin. As for diffusion in equilibrium, the path needn't pass through that form, though a guest that starts there has to get out of it first. The guest may take a host atom's site while that atom stays beside it (within 3.3 Å for the lowest form, unless the path has a lower one, and about 4.7 Å on the way, or 0.3 Å more in the larger cell). It leaves out the energy to form the defect, and any trapping at others.", "method": "Plane-wave PAW DFT in our DFT code, on the host's r²SCAN lattice, with the supercell fixed and all atoms free. Forms were relaxed from many starts and joined by climbing-image elastic bands, in r²SCAN at 420 eV, in 64 sites with 2×2×2 k-points. The search then went on from its low forms and hops in 216 sites with one mean-value k-point. In all it took 75 relaxations and 54 bands in r²SCAN. r²SCAN's barrier is from single points on the deciding structures, at 520 eV with 2×2×2 k-points. HSE06's adds to each of those the change from r²SCAN to HSE06 in the 64-site cell, where both relaxed the forms and the bands. HSE06 had no search of its own. The barrier has no spin polarisation. Single points at 420 eV, with the searches' k-points, then tested the lowest form and the highest saddle against r²SCAN's triplet and, if that lay under 2.5 eV above, against a start with opposite spins. Warnings about magnetism can come from those. A charged cell has a uniform background, and no correction, which would nearly cancel in a barrier. There is no zero-point, thermal, spin–orbit or added dispersion term.", "known_errors": "Against measured barriers of interstitials, r²SCAN missed 13 in covalent semiconductors, mostly silicon, by 0.11 eV on average (at worst 0.75 too low); 5 of H, Li and He in TiO₂, SnO₂ and In₂O₃ by 0.42 eV on average (at worst 1.15 too low); and 10 loosely measured ones, most in nitrides, by 0.43 eV on average (at worst 1.15 too low). HSE06 did about as well. None was of a halogen or in HfO₂, ZrO₂ or Al₂O₃, and a measured barrier can include trapping or be along a harder direction. The search can miss a lower form or path. A second one, with other random starts and twice the effort, moved 3 of 97 barriers by over 0.1 eV. VASP, on the same structures, came within 0.02 eV of 18 r²SCAN barriers of closed-shell defects in hosts with a gap, on average, and 0.11 at worst.", "migration_barrier_eV": {"r2SCAN": 0.94, "HSE06": 1.02}, "r2SCAN_barrier_is_for_travel": "in all three dimensions", "directions": {"about": "These are r²SCAN's as relaxed, and those by extent count from form A. Directions and planes are in the conventional cell, and stand for their equivalents, which together may span more dimensions than one path does. All but the lowest had a lighter search, and so are upper bounds.", "r2SCAN_barriers_by_extent_of_travel_eV": {"in all three dimensions": 0.95}}, "path": {"about": "Structures and energies here are r²SCAN's as relaxed, before the final single points, and energies count from form A. A letter stands for all of a form's copies by symmetry, and a hop may be taken either way. Up to five of the lowest forms are listed, with those on the path. Other atoms than those named may lie well off their sites.", "forms": {"A": {"r2SCAN_energy_eV": 0.0, "is": "C 0.9 Å from a site of As, with a displaced As atom 2.0 Å from it. Nearest to the guest are 3 Al at 1.92 to 1.98 Å and 1 As at 2.03 Å."}, "B": {"r2SCAN_energy_eV": 0.33, "is": "C on a site of As, with a displaced As atom 3.0 Å from it. Nearest to the guest are 4 Al at 1.97 to 2.04 Å."}, "C": {"r2SCAN_energy_eV": 0.51, "is": "C between the sites. Nearest to the guest are 4 Al at 2.01 to 2.09 Å and 1 As at 2.09 Å."}, "D": {"r2SCAN_energy_eV": 0.52, "is": "C between the sites. Nearest to the guest are 3 Al at 1.90 to 1.99 Å and 1 As at 1.97 Å."}}, "hops": [{"hop": 1, "between": ["D", "A"], "largest_moves": "C by 1.4 Å and Al by 1.2 Å", "r2SCAN_energies_along_it_eV": [0.52, 0.95, 0.83, 0.82, 0.8, 0.34, 0.0], "is_the_highest": true}, {"hop": 2, "between": ["D", "C"], "largest_moves": "Al by 0.9 Å and C by 0.5 Å", "r2SCAN_energies_along_it_eV": [0.52, 0.56, 0.61, 0.56, 0.51]}, {"hop": 3, "between": ["C", "C"], "largest_moves": "C by 1.4 Å", "r2SCAN_energies_along_it_eV": [0.51, 0.66, 0.93, 0.67, 0.51]}], "a_sequence_of_hops_that_repeats": [1, 2, 3, 2, 1], "at_the_highest_saddle": "Nearest to the guest are 2 Al at 1.86 to 1.91 Å and 1 As at 1.98 Å."}, "r2SCAN_as_relaxed_by_sites_in_the_supercell_eV": {"64": 0.91, "216": 0.95, "64, for the larger cell's form and saddle": 0.91}, "structures": {"about": "The cells are the host's r²SCAN ones. The atoms are those within 4.5 Å of the guest, in Å from it, as r²SCAN relaxed them. The saddle needn't lie beside the lowest form.", "space_group": "F-43m (216)", "conventional_cell_ang": [[5.678, 0.0, 0.0], [0.0, 5.678, 0.0], [0.0, 0.0, 5.678]], "supercell_ang": [[0.0, 0.0, 17.034], [17.034, 0.0, 0.0], [0.0, 17.034, 0.0]], "lowest_form": ["C 0.00 0.00 0.00", "Al -0.82 0.83 -1.52", "Al 1.59 0.79 0.88", "Al -0.79 -1.59 0.88", "As 1.42 -1.43 -0.25", "As -2.37 2.37 -0.38", "As 0.51 2.36 2.48", "As -2.36 -0.51 2.48", "Al 2.25 -2.23 -2.22", "As -2.21 -0.51 -3.17", "As 0.51 2.22 -3.18", "As -2.21 -3.25 -0.40", "As 3.26 2.21 -0.40", "Al -3.73 0.92 1.04", "Al -0.91 3.73 1.04", "Al -0.92 0.92 3.85", "As 3.28 -0.46 2.40", "As 0.46 -3.28 2.41"], "highest_saddle": ["C 0.00 0.00 0.00", "Al -1.45 0.09 -1.16", "Al 1.20 0.01 1.49", "As 0.12 -1.93 0.41", "Al 1.18 2.29 -1.07", "As -0.19 1.34 -2.84", "As 2.92 1.29 0.30", "As -3.08 1.33 0.22", "As -0.10 1.29 3.16", "Al -1.54 2.59 1.66", "Al 1.36 -3.13 -1.22", "Al -1.55 -3.07 1.67", "As -0.11 3.98 0.23", "As 2.70 -1.57 -2.58", "As -2.85 -1.55 -2.51", "Al 1.28 -0.17 -4.04", "As 2.68 -1.49 3.02", "Al 4.17 -0.18 -1.16"]}, "warnings_in_any_run_including_those_set_aside": {"cutoff_below_recommended": "The cutoff of 420 eV is below the recommended 500 eV.", "lost_moment": "An atom or the cell lost its initial magnetic moment.", "neb_end_point": "The last end point has a residual force of 0.0622 eV/Å, so the barrier from this end point is underestimated."}, "run_times": ["a first look at one charge, with several r²SCAN relaxations side by side, in our DFT code (65 atoms): 1,170 s on 16 vCPUs (AMD EPYC).", "a stretch of the search, which is many r²SCAN relaxations and elastic bands, in our DFT code, 4 runs (65 to 217 atoms): 2,088 to 6,477 s each on 16 vCPUs (AMD EPYC).", "r²SCAN single point, in our DFT code, 2 runs (65 atoms): 53 to 54 s each on 16 vCPUs (AMD EPYC).", "r²SCAN single point, at the higher cutoff and on the finer mesh, in our DFT code, 3 runs (217 atoms): 314 to 351 s each on 16 vCPUs (AMD EPYC).", "relaxations in r²SCAN and then in HSE06, in our DFT code (65 atoms): 238 s on 16 vCPUs (AMD EPYC).", "elastic bands in r²SCAN and then in HSE06, with their ends' relaxations, in our DFT code, 2 runs (65 atoms): 815 to 1,377 s each on 16 vCPUs (AMD EPYC).", "HSE06 single point, in our DFT code (65 atoms): 202 s on 16 vCPUs (AMD EPYC).", "r²SCAN single points that test a closed shell against spin-polarised states, in our DFT code (217 atoms): 819 s on 16 vCPUs (AMD EPYC).", "r²SCAN and HSE06 single points that test a closed shell against spin-polarised states, in our DFT code, 2 runs (65 atoms): 1,007 to 1,028 s each on 16 vCPUs (AMD EPYC)."]}